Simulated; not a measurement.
{"material": "amorphous SiO₂/largely crystalline HfO₂ with an oxide layer of 50% Dy and 50% La", "family": "dipole layers between amorphous silica and largely crystalline hafnia", "design": {"dopant": "La", "codopant": "Dy", "share": 50}, "added_cations_1e14_per_cm2": {"Dy": 3.63, "La": 3.63}, "method": "Learned potentials made this structure. NEP89 quenched the two films, and PET-MAD relaxed them, and then, with every mass set to 25 u, melted the middle of the stack at 5000 K, held it at 3200 K for 4.5 ps, cooled it to 1400 K in 9 ps and then to 100 K, and relaxed it. r²SCAN in our DFT code at 500 eV (PAW, Γ point, dipole correction) then relaxed it for up to 12 steps, towards 0.12 eV/Å. Atoms tagged 0 stayed where the potentials put them, and those tagged 2 moved as one body. The undoped stacks' and crystalline oxides' values were calculated beforehand in our DFT code, with the same PAW files. A threshold shift is the vacuum step of a blank, which is the same stack with a layer of HfO₂, less this stack's. The learned potential is poor for open 4f shells, so it melted Y in place of Dy, and only the DFT relaxation tells the two apart. There Dy is trivalent, with its 4f electrons held in the core, so their levels are left out of the gap.", "check_against_measurements": "This method missed its check: for six elements, differences between mean shifts were 0.32 V off, where 0.25 was allowed and predicting no change gives 0.44. That supports a large change's direction, and not its size. The other quantities are unchecked. Measured with Dy alone, in other stacks: about −0.25 V from a 1 nm cap, of which an unknown share reached the interface (Van Elshocht et al., Journal of Vacuum Science and Technology B 27, 209, 2009).", "limits": "There is no silicon channel, gate metal or fixed charge, and the layer was put at the interface by hand. The potentials have no explicit long-range electrostatics. PET-MAD's energies favour large dipoles more than r²SCAN's do, so it probably exaggerates differences between layers. The slab's free faces can set its gap. The melt's height is fixed by an assumed volume for each oxide, which the added thickness mostly repeats.", "note": "This is one small glass. Its step scatters from glass to glass by 0.6 to 1.2 V, depending on the layer, so only the mean of many is a prediction. A state's shares are as our DFT code divides it among the atoms, and another division would give other shares.", "caution": "Some of these results are doubtful; see the notes after them.", "zero_of_the_shifts": "The blank only adds HfO₂ to HfO₂, which should shift nothing, yet its vacuum step lies 0.26 ± 0.05 V from that of the stack with no layer, for an unknown cause. So the zero of these shifts is unsure by about that much, and those from the blank were mostly more negative than the measured ones.", "threshold_shift_of_all_cells_V": {"mean": -0.479, "standard_error": 0.073, "cells": 128, "mean_from_the_stack_with_no_layer": -0.215}, "r2SCAN": {"vacuum_step_hafnia_less_silica_eV": -0.288, "slab_gap_eV": 4.181, "highest_filled_state_shares": {"O": 0.92, "Si": 0.01, "Hf": 0.01, "La": 0.04, "Dy": 0.02}, "lowest_empty_state_shares": {"O": 0.59, "Si": 0.11, "Hf": 0.09, "La": 0.11, "Dy": 0.09}, "threshold_shift_V": -1.402, "largest_force_left_eV_per_angstrom": 0.116, "dopants": {"Dy": {"effective_coordination_number": 5.36, "oxygen_bond_angstrom": 2.282, "share_of_its_oxygens_on_Si": 0.26, "share_of_its_oxygens_on_Hf": 0.68}, "La": {"effective_coordination_number": 5.34, "oxygen_bond_angstrom": 2.402, "share_of_its_oxygens_on_Si": 0.19, "share_of_its_oxygens_on_Hf": 0.76}}, "Si_O_Si_bridges": 45, "oxygens_on_one_Si": 6, "O_O_bonds": 0}, "structure_from_the_learned_potentials": {"cell_angstrom": [10.5, 10.5, 29.0], "elements": "O O O O O O O O O Si O O Si Si O Si Si Si O O O O O O O Si O O O O O Si O O O O O O O O O O Si Si Si O Si O O O Si O O O Si Si O O Si Si Si O Si O Si Si O O Si O Si Si O Hf O O O O O O O Hf Hf O O O Hf Hf O Hf O O O Hf Hf O Hf O O O Hf O O O O O O Hf O O O O Hf O O Hf O Hf Hf O O O O Hf O Hf O O O O O Hf O Hf Hf O Hf Hf O Hf O Hf O O La O O Dy O Dy La O O O O O La O Dy O La Dy O O", "tags": "10010001001010111010110111011000110111100011001000000010111011111011000022212112122111212112221111111212121121222111112212211211122222122122212211111111111111111111", "positions_angstrom": [[2.338, 2.736, 9.985], [7.977, 2.748, 6.716], [0.426, 9.484, 7.298], [0.625, 1.345, 12.669], [2.584, 2.646, 5.588], [4.185, 0.449, 6.049], [9.515, 9.741, 5.111], [1.637, 5.97, 9.71], [2.039, 4.202, 7.614], [7.746, 1.691, 7.911], [0.21, 9.366, 11.929], [6.371, 1.012, 7.454], [2.457, 1.263, 9.33], [0.568, 9.525, 5.671], [6.142, 6.615, 13.314], [5.269, 4.933, 9.568], [1.75, 6.049, 11.313], [9.56, 9.828, 8.086], [6.229, 10.228, 10.261], [1.297, 8.131, 5.174], [8.762, 6.16, 9.868], [3.951, 0.657, 9.518], [8.597, 4.931, 5.474], [8.643, 7.925, 11.74], [7.536, 1.934, 9.556], [6.494, 2.526, 13.544], [0.085, 3.268, 6.086], [8.156, 5.366, 12.237], [5.857, 5.792, 10.851], [8.351, 9.051, 7.33], [9.152, 0.88, 7.916], [5.559, 10.349, 6.707], [6.576, 1.648, 12.127], [2.52, 7.336, 11.965], [2.138, 6.81, 7.35], [1.371, 0.383, 10.167], [9.584, 9.196, 9.554], [7.952, 2.632, 14.266], [10.329, 5.496, 16.788], [9.245, 4.48, 8.058], [2.243, 1.184, 7.74], [7.773, 6.522, 7.425], [9.099, 6.359, 11.41], [3.501, 8.683, 11.947], [9.147, 3.828, 6.55], [1.614, 5.299, 5.291], [3.271, 3.331, 11.199], [8.038, 7.598, 5.088], [1.598, 0.23, 5.338], [6.657, 4.666, 8.685], [1.607, 3.85, 6.096], [4.051, 5.562, 8.608], [10.165, 6.702, 6.454], [6.602, 9.758, 5.567], [7.157, 0.948, 10.807], [1.216, 6.734, 6.015], [2.564, 4.732, 11.764], [5.438, 1.926, 14.595], [4.858, 9.824, 9.479], [2.69, 1.112, 6.171], [6.502, 5.427, 12.331], [2.636, 10.04, 12.309], [9.336, 9.292, 11.121], [4.112, 8.718, 10.418], [1.208, 0.172, 11.791], [8.066, 5.465, 8.606], [4.644, 3.658, 10.332], [8.406, 0.07, 11.464], [8.619, 6.443, 6.052], [5.19, 9.317, 7.939], [2.451, 5.576, 8.362], [8.099, 9.102, 5.718], [5.537, 3.923, 22.094], [4.068, 7.424, 23.482], [2.772, 2.177, 23.857], [7.006, 5.645, 20.08], [5.214, 9.173, 23.907], [10.308, 2.568, 16.499], [8.428, 6.924, 14.97], [8.067, 3.925, 21.904], [1.315, 0.436, 15.109], [6.654, 5.673, 22.385], [1.403, 2.177, 22.382], [3.994, 0.426, 16.344], [1.976, 5.659, 20.189], [1.854, 7.267, 18.175], [1.404, 9.175, 22.379], [1.277, 4.096, 15.916], [10.465, 2.173, 23.908], [2.539, 0.454, 19.763], [6.048, 4.036, 13.015], [2.773, 9.178, 23.854], [2.771, 5.68, 23.856], [4.067, 0.424, 23.484], [7.914, 3.7, 19.718], [1.466, 2.279, 20.268], [2.912, 3.773, 19.719], [6.792, 9.161, 20.305], [7.104, 3.9, 17.9], [3.737, 1.957, 19.069], [3.021, 7.652, 19.669], [2.818, 7.425, 21.897], [10.42, 8.196, 16.137], [5.212, 5.673, 23.907], [1.621, 3.947, 18.107], [8.022, 5.676, 23.861], [6.703, 2.169, 20.297], [7.421, 0.388, 19.419], [0.287, 3.926, 22.095], [4.56, 8.647, 13.133], [0.288, 7.426, 22.094], [10.466, 9.175, 23.907], [9.318, 7.425, 23.487], [10.359, 4.383, 14.507], [6.407, 8.712, 15.902], [5.865, 5.694, 18.094], [4.428, 4.399, 18.646], [8.468, 8.468, 16.437], [4.066, 3.923, 23.485], [8.068, 0.425, 21.902], [1.729, 9.129, 20.335], [8.024, 2.177, 23.862], [8.069, 7.424, 21.903], [0.156, 2.366, 18.463], [9.81, 4.175, 19.3], [6.655, 2.176, 22.387], [4.828, 7.305, 18.731], [3.623, 9.542, 18.78], [2.965, 3.01, 15.716], [2.817, 0.426, 21.898], [5.539, 0.426, 22.095], [9.32, 0.424, 23.486], [0.289, 0.425, 22.091], [1.403, 5.677, 22.381], [0.46, 5.855, 18.65], [5.214, 2.174, 23.912], [6.655, 9.175, 22.384], [4.973, 9.421, 17.166], [5.541, 7.424, 22.094], [9.317, 3.924, 23.488], [8.023, 9.178, 23.86], [7.961, 7.581, 19.631], [2.815, 3.926, 21.9], [10.465, 5.676, 23.909], [1.708, 9.43, 16.749], [8.608, 9.943, 14.949], [0.174, 6.2, 11.878], [0.093, 6.624, 14.622], [3.688, 8.277, 16.127], [9.885, 1.258, 14.551], [8.221, 4.616, 15.757], [9.804, 7.091, 19.59], [8.882, 1.774, 19.09], [5.676, 5.358, 16.162], [6.123, 0.561, 17.953], [1.134, 0.61, 18.348], [6.893, 8.835, 13.647], [8.424, 9.327, 18.348], [3.194, 1.327, 14.302], [3.487, 2.35, 12.401], [4.22, 6.544, 14.824], [4.802, 2.358, 17.124], [7.598, 6.877, 17.746], [2.058, 5.823, 15.167]]}, "structure_after_r2SCAN": {"cell_angstrom": [10.5, 10.5, 29.0], "elements": "O O O O O O O O O Si O O Si Si O Si Si Si O O O O O O O Si O O O O O Si O O O O O O O O O O Si Si Si O Si O O O Si O O O Si Si O O Si Si Si O Si O Si Si O O Si O Si Si O Hf O O O O O O O Hf Hf O O O Hf Hf O Hf O O O Hf Hf O Hf O O O Hf O O O O O O Hf O O O O Hf O O Hf O Hf Hf O O O O Hf O Hf O O O O O Hf O Hf Hf O Hf Hf O Hf O Hf O O La O O Dy O Dy La O O O O O La O Dy O La Dy O O", "tags": "10010001001010111010110111011000110111100011001000000010111011111011000022212112122111212112221111111212121121222111112212211211122222122122212211111111111111111111", "positions_angstrom": [[2.345, 2.744, 9.963], [7.977, 2.748, 6.716], [0.426, 9.484, 7.298], [0.583, 1.435, 12.476], [2.584, 2.646, 5.588], [4.185, 0.449, 6.049], [9.515, 9.741, 5.111], [1.627, 5.971, 9.692], [2.039, 4.202, 7.614], [7.746, 1.691, 7.911], [0.217, 9.397, 11.91], [6.371, 1.012, 7.454], [2.481, 1.271, 9.32], [0.568, 9.525, 5.671], [6.179, 6.671, 13.186], [5.267, 4.934, 9.545], [1.78, 6.053, 11.289], [9.56, 9.828, 8.086], [6.241, 10.196, 10.239], [1.297, 8.131, 5.174], [8.794, 6.197, 9.822], [3.986, 0.688, 9.499], [8.597, 4.931, 5.474], [8.673, 7.918, 11.705], [7.533, 1.928, 9.548], [6.511, 2.567, 13.456], [0.085, 3.268, 6.086], [8.169, 5.338, 12.14], [5.838, 5.828, 10.792], [8.351, 9.051, 7.33], [9.152, 0.88, 7.916], [5.559, 10.349, 6.707], [6.518, 1.618, 12.085], [2.516, 7.362, 11.938], [2.138, 6.81, 7.35], [1.382, 0.36, 10.088], [9.586, 9.196, 9.548], [7.997, 2.672, 14.082], [10.42, 5.526, 16.512], [9.245, 4.48, 8.058], [2.243, 1.184, 7.74], [7.773, 6.522, 7.425], [9.124, 6.357, 11.368], [3.486, 8.717, 11.89], [9.147, 3.828, 6.55], [1.614, 5.299, 5.291], [3.305, 3.332, 11.159], [8.038, 7.598, 5.088], [1.598, 0.23, 5.338], [6.657, 4.666, 8.685], [1.607, 3.85, 6.096], [4.051, 5.562, 8.608], [10.165, 6.702, 6.454], [6.602, 9.758, 5.567], [7.144, 0.934, 10.786], [1.216, 6.734, 6.015], [2.625, 4.752, 11.716], [5.5, 2.004, 14.561], [4.854, 9.832, 9.468], [2.69, 1.112, 6.171], [6.522, 5.454, 12.246], [2.629, 10.079, 12.226], [9.345, 9.297, 11.112], [4.078, 8.722, 10.358], [1.202, 0.209, 11.716], [8.066, 5.465, 8.606], [4.672, 3.638, 10.28], [8.387, 0.055, 11.458], [8.619, 6.443, 6.052], [5.19, 9.317, 7.939], [2.451, 5.576, 8.362], [8.099, 9.102, 5.718], [5.603, 3.896, 21.812], [4.133, 7.396, 23.199], [2.838, 2.15, 23.574], [7.073, 5.613, 19.81], [5.28, 9.146, 23.625], [10.348, 2.575, 16.256], [8.504, 6.931, 14.744], [8.133, 3.898, 21.622], [1.349, 0.416, 14.876], [6.72, 5.646, 22.103], [1.469, 2.149, 22.1], [4.049, 0.418, 16.183], [2.03, 5.64, 19.926], [1.942, 7.235, 17.903], [1.47, 9.148, 22.097], [1.338, 4.077, 15.666], [10.531, 2.146, 23.626], [2.599, 0.444, 19.504], [6.044, 4.063, 12.906], [2.838, 9.151, 23.572], [2.837, 5.652, 23.573], [4.133, 0.396, 23.202], [7.982, 3.661, 19.452], [1.519, 2.272, 19.994], [2.974, 3.754, 19.448], [6.844, 9.13, 20.023], [7.129, 3.842, 17.65], [3.805, 1.947, 18.842], [3.08, 7.634, 19.415], [2.883, 7.398, 21.615], [10.48, 8.214, 15.89], [5.278, 5.646, 23.625], [1.684, 3.941, 17.841], [8.088, 5.649, 23.579], [6.761, 2.139, 20.02], [7.505, 0.36, 19.176], [0.353, 3.899, 21.813], [4.558, 8.72, 13.056], [0.354, 7.398, 21.812], [10.532, 9.148, 23.625], [9.384, 7.398, 23.205], [10.41, 4.384, 14.266], [6.468, 8.696, 15.716], [5.935, 5.675, 17.867], [4.479, 4.391, 18.375], [8.53, 8.448, 16.209], [4.132, 3.895, 23.203], [8.133, 0.398, 21.62], [1.773, 9.106, 20.047], [8.089, 2.15, 23.58], [8.135, 7.397, 21.621], [0.222, 2.357, 18.213], [9.858, 4.169, 18.995], [6.72, 2.148, 22.105], [4.895, 7.294, 18.463], [3.707, 9.521, 18.58], [3.01, 2.982, 15.538], [2.883, 0.398, 21.616], [5.605, 0.398, 21.813], [9.386, 0.396, 23.203], [0.354, 0.398, 21.809], [1.468, 5.649, 22.099], [0.538, 5.841, 18.39], [5.28, 2.147, 23.629], [6.721, 9.147, 22.102], [5.045, 9.411, 16.986], [5.607, 7.397, 21.812], [9.383, 3.897, 23.206], [8.089, 9.15, 23.578], [8.049, 7.562, 19.376], [2.88, 3.898, 21.618], [10.53, 5.648, 23.627], [1.763, 9.416, 16.538], [8.632, 9.968, 14.744], [0.198, 6.199, 11.835], [0.173, 6.623, 14.417], [3.743, 8.306, 15.929], [9.914, 1.283, 14.378], [8.286, 4.64, 15.554], [9.89, 7.073, 19.33], [8.965, 1.748, 18.857], [5.759, 5.35, 15.938], [6.215, 0.549, 17.708], [1.208, 0.609, 18.083], [6.91, 8.91, 13.487], [8.516, 9.3, 18.115], [3.274, 1.278, 14.217], [3.541, 2.346, 12.341], [4.275, 6.549, 14.673], [4.937, 2.37, 16.923], [7.685, 6.84, 17.495], [2.136, 5.781, 14.903]]}, "notes_on_the_results": {"known_limit": "Where our DFT code holds a lanthanide's 4f shell in the core, it uses pslibrary's PAW files with an added f projector. That projector was set by agreement with VASP, so a repeat in VASP isn't wholly independent. "}, "run_times": ["melt and quench of 2 cells with the learned potential PET-MAD, 64 runs (164 atoms): 2,774 to 5,912 s each on 4 vCPUs (AMD EPYC, Intel Xeon).", "r²SCAN relaxation in our DFT code, 128 runs (164 atoms): 111 to 2,070 s each on 16 vCPUs (AMD EPYC, Intel Xeon).", "HSE06 single point in our DFT code, 4 runs (164 atoms): 469 to 1,177 s each on 16 vCPUs (AMD EPYC, Intel Xeon)."]}